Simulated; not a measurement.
{"formula": "MgCd7Te8", "space_group": "F-43m", "property": "relaxed structure and formation energy", "method": {"name": "r²SCAN+rVV10", "program": "dft", "known_error": "On compounds with a large volume per atom in our tests, it missed measured formation enthalpies by 0.06 eV per atom and volumes by 1.7% on average. Its competing phases and elements may have used one too. Put on one zero, their energies agreed within 0.13 meV per atom in nine of ten, but about one magnetic run in fifty ended in another state."}, "notes": ["A learned potential took the relaxation's first steps, and DFT finished it. No distortion of lower symmetry was looked for, except any that an order of spins or orbitals brings, so the crystal may be unstable against one.", "The values with spin–orbit coupling rest on a further run, with no atom moved. All the others leave it out.", "The hull is built from a list of measured and predicted phases of these elements, in the same method. Most of those were relaxed by a learned potential and then loosely by DFT, which in a few left the potential's cell as it was.", "A label such as Cd1 counts that element's sites, in the structure's order.", "The formation energy is relative to hcp Mg, hcp Cd and trigonal Te.", "Our list of phases has no other structure of this formula, so none was compared.", "The gap in r²SCAN+rVV10 is typically 20 to 30% too narrow, by our tests.", "With spin–orbit coupling a gap in r²SCAN+rVV10 is usually too narrow, so it needn't be nearer the real one than the gap without."], "caution": "Some of these results are doubtful; see the notes after them.", "values": {"formation_energy_eV_per_atom": -0.58, "energy_above_hull_meV_per_atom": 1, "cohesive_energy_eV_per_atom": 2.53, "band_gap_eV": 1.37, "density_g_per_cm3": 5.52, "volume_Å3_per_atom": 34.44, "magnetic_order": "none", "formation_energy_with_spin_orbit_eV_per_atom": -0.572, "band_gap_with_spin_orbit_eV": 1.11, "dimensions_of_bonding": 3, "is_polar": false, "nearest_neighbours_Å": {"Mg–Te": 2.79, "Cd–Te": 2.82}, "neighbours": {"Mg": "4 Te at 2.79 Å [MgTe₄ tetrahedron]", "Cd1": "4 Te at 2.82 Å [CdTe₄ tetrahedron]", "Cd2": "4 Te at 2.82 Å [CdTe₄ tetrahedron]", "Te1": "1 Mg at 2.79 Å and 3 Cd at 2.82 Å", "Te2": "4 Cd at 2.82 Å"}, "lowest_mixture_of_other_formulas": [{"formula": "CdTe", "space_group": "F-43m", "share_of_atoms": 0.875, "formation_energy_eV_per_atom": -0.517, "structure_is_from": "the Materials Project"}, {"formula": "MgTe", "space_group": "P6_3mc", "share_of_atoms": 0.125, "formation_energy_eV_per_atom": -1.029, "structure_is_from": "the Materials Project"}], "energy_above_that_mixture_meV_per_atom": 1}, "structure": {"cell": {"a": 13.013}, "sites": [["Mg", "4a", 0, 0, 0], ["Cd", "4b", 0.5, 0.5, 0.5], ["Cd", "24g", 0.0007, 0.25, 0.25], ["Te", "16e", 0.1236, 0.1236, 0.1236], ["Te", "16e", 0.625, 0.625, 0.625]], "relaxed_in": "r²SCAN+rVV10", "before_relaxation": {"source": "an ordered model of a disordered alloy, made by putting other elements into a structure from the Materials Project or the Crystallography Open Database and relaxing it with the learned potential PET-OMat", "space_group": "F-43m", "cell": {"a": 13.219}, "sites": [["Mg", "4a", 0, 0, 0], ["Cd", "4b", 0.5, 0.5, 0.5], ["Cd", "24g", 0.0007, 0.25, 0.25], ["Te", "16e", 0.1236, 0.1236, 0.1236], ["Te", "16e", 0.6251, 0.6251, 0.6251]]}}, "notes_on_the_results": {"notes": ["Through its 4 Te, Mg shares corners with 12 Cd. Through its 4 Te, Cd1 shares corners with 12 Cd (Cd–Te–Cd 109°). Through its 4 Te, Cd2 shares corners with 2 Mg and 10 Cd (Cd–Te–Cd 109 to 110°).", "No moments survive from a start with parallel spins.", "Whether the band gap is direct is left open, since the calculated cell is nearly 8 copies of a smaller one, whose bands it folds together.", "Its band edges weren't searched for again with spin–orbit coupling, so its gap with that may be too wide."]}, "run_times": {"relaxation_and_ground_state": ["The learned potential PET-MAD, first guess at the structure, which DFT may not use (16 atoms): 10 s on 4 vCPUs (Intel Xeon).", "r²SCAN+rVV10 single point, 3 runs (16 atoms): from 10 s (16 k-points) to 23 s (4×4×4 k-mesh) on 4 vCPUs (Intel Xeon), summing to 56 s.", "r²SCAN+rVV10 relaxation (16 atoms, 16 k-points, 4 steps): 11 s on 4 vCPUs (Intel Xeon 6975P-C).", "r²SCAN+rVV10 single point with band energies, 2 runs (16 atoms, 16 k-points): 9 s (bands at 2 k-points) and 25 s (bands at 22 k-points) on 4 vCPUs.", "r²SCAN+rVV10+SOC single point with band energies (16 atoms, 16 k-points, bands at 6 k-points): 45 s on 4 vCPUs (Intel Xeon 6975P-C).", "Together these used 10 vCPU-minutes."]}}